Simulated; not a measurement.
{"material": "amorphous As₃₀Ge₂₆Te₄₄", "nominal_atomic_percent": {"As": 30.0, "Ge": 26.0, "Te": 44.0}, "how_its_cells_were_made": "A learned potential (a NEP) cooled 6 melts of about 100 atoms (starting temperature 1200 K) at 0.7 K/ps, under 0.3 GPa, and another, PET-MAD, annealed them. VASP, in r²SCAN+rVV10 without spin, then relaxed each glass's atoms and volume at 0 K. The melts were cooled under a load, which was chosen to bring six trial glasses near their measured densities. So fast a quench leaves more disorder than a real glass has, and the composition may really crystallise or unmix.", "cell": "Number 6 of 6. One cell's values scatter about the glass's.", "atoms_in_the_cell": {"As": 30, "Ge": 26, "Te": 44}, "structure": {"method": "A learned potential's quench, last relaxed in r²SCAN+rVV10 by our DFT code.", "cubic_cell_side_angstrom": 14.641, "positions_angstrom": {"As": [[6.73, 10.35, 2.71], [1.95, 2.8, 5.59], [0.56, 6.33, 13.12], [9.26, 3.52, 10.8], [10.85, 12.4, 6.31], [4.19, 0.46, 4.08], [4.49, 10.56, 12.14], [5.0, 2.93, 0.23], [9.31, 0.34, 12.36], [4.9, 13.04, 9.98], [6.74, 9.71, 12.91], [3.25, 3.12, 13.07], [7.54, 1.99, 11.64], [13.61, 7.54, 5.84], [5.62, 8.11, 2.89], [1.58, 13.83, 2.09], [2.61, 1.55, 1.9], [0.92, 2.62, 3.36], [3.14, 12.9, 3.83], [0.67, 10.82, 12.3], [13.65, 7.2, 11.4], [1.18, 8.39, 4.93], [2.55, 9.49, 13.34], [2.44, 7.5, 11.89], [7.71, 11.82, 11.85], [12.27, 8.98, 4.34], [6.09, 7.25, 0.6], [13.37, 9.82, 13.63], [1.2, 12.87, 13.62], [0.88, 8.25, 10.14]], "Ge": [[5.55, 0.42, 6.14], [0.72, 6.22, 8.48], [13.88, 5.56, 4.44], [1.77, 14.17, 11.59], [8.51, 4.27, 6.55], [6.92, 11.04, 0.34], [7.73, 0.06, 5.04], [10.36, 7.5, 8.52], [0.88, 3.72, 11.15], [10.74, 7.28, 3.27], [4.49, 11.38, 2.36], [0.08, 0.35, 3.68], [11.65, 0.37, 5.51], [13.14, 11.43, 0.87], [9.22, 2.59, 8.48], [2.81, 12.48, 6.41], [13.72, 11.73, 5.06], [9.18, 12.15, 0.3], [10.97, 9.87, 6.33], [12.44, 0.65, 10.29], [10.03, 12.78, 8.63], [6.91, 3.58, 13.43], [5.63, 11.06, 8.65], [7.87, 5.49, 10.37], [2.92, 4.98, 4.95], [8.2, 6.24, 1.41]], "Te": [[8.33, 6.53, 4.05], [8.63, 8.68, 6.89], [1.41, 5.91, 3.01], [2.64, 4.57, 9.33], [3.23, 9.13, 2.27], [14.34, 3.81, 6.36], [5.24, 4.18, 4.0], [14.49, 7.96, 0.41], [0.37, 1.2, 9.98], [8.54, 12.22, 5.15], [13.45, 13.69, 14.27], [0.91, 10.49, 6.68], [6.88, 6.04, 8.05], [2.83, 7.08, 6.59], [5.07, 10.82, 6.18], [9.94, 8.11, 0.89], [12.25, 9.31, 8.58], [11.0, 5.49, 7.03], [5.96, 5.6, 12.1], [8.96, 0.14, 0.28], [12.32, 12.72, 9.96], [11.9, 4.93, 2.94], [4.26, 5.37, 0.94], [1.18, 2.33, 14.43], [13.22, 4.84, 10.23], [8.92, 3.95, 0.4], [5.67, 3.02, 6.55], [4.52, 0.56, 8.51], [0.33, 11.01, 2.71], [6.4, 0.34, 2.76], [2.4, 12.19, 9.93], [0.05, 14.1, 6.12], [11.56, 1.73, 12.49], [8.26, 10.76, 9.41], [12.28, 0.66, 2.93], [10.11, 11.23, 12.72], [10.89, 11.51, 2.21], [11.8, 2.04, 8.18], [4.86, 12.7, 0.13], [9.63, 7.33, 10.99], [9.47, 1.88, 4.68], [4.03, 0.81, 12.0], [4.78, 8.97, 10.0], [8.27, 0.08, 8.74]]}}, "density": {"method": "The volume that VASP's r²SCAN+rVV10 gave after the learned potential's quench.", "known_error": "It was about 4% under the measured density in 32 chalcogenide glasses and films.", "g_per_cm3": 5.16}, "thermal_conductivity": {"method": "Calculated by the harmonic theory of Allen and Feldman, in r²SCAN+rVV10 without spin, by our plane-wave PAW DFT code. That relaxed the cell's atoms again at its volume, to 0.003 eV/Å, and found its force constants by perturbation theory, at 300 eV and Γ. They were interpolated to 4×4×4 wavevectors. The long-ranged forces of the Born charges are left out in this cell, where the filled and empty levels at that k-point, which may be a defect's, lie within 0.5 eV, and the levels there are smeared by 0.05 eV. A mode's diffusivity sums its couplings to the others by the heat flux, and we gave that sum's delta function a Gaussian's standard deviation of 0.35 meV, which is four spacings of the lower half of the modes. The modes have Bose–Einstein statistics, and the structure is frozen at every temperature. Anharmonicity, the long free paths of sound waves, any electrons' heat and a film's interfaces are left out.", "known_error": "It usually reads low, and it failed its check on changes. For about 35 chalcogenide glasses and films at room temperature, it gave a median of about 0.75 of the measured value, and 0.6 to 1.15 for eight in ten. Most bulk selenides read about 0.7, as did Ge₂Sb₂Te₅, the best-measured film, while one laboratory's films and two Te-rich glasses mostly read high. It followed the changes among bulk Ge–Ga–Se glasses, but among like tellurides it did worse than assuming none. Other temperatures are unchecked, and many such glasses soften or crystallise below 600 K.", "at_300_k_w_per_m_k": 0.142, "along_x_y_and_z_at_300_k_w_per_m_k": [0.142, 0.149, 0.135], "by_temperature_w_per_m_k": {"100 K": 0.131, "150 K": 0.137, "200 K": 0.14, "250 K": 0.141, "300 K": 0.142, "400 K": 0.143, "500 K": 0.143, "600 K": 0.143}}, "run_times": ["r²SCAN+rVV10 relaxation, perturbation theory and Allen–Feldman sums in our DFT code (100 atoms): 1,209 s on 16 vCPUs (AMD EPYC)."]}